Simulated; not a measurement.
{"formula": "TeO2", "space_group": "Fdd2", "property": "point defect", "of": {"defect": "Sb on Te's site"}, "method": {"name": "HSE06 supercell at one k-point, with the atoms held where r²SCAN left them after a search in PBEsol, and corrected for its size", "program": "VASP 6.6.1, with our DFT code for the band gap and the permittivities, and pydefect 0.10.1 for the correction", "known_error": "Twenty donors' levels were 0.13 eV from measured ones on average, but the eight deeper than 0.1 eV were 0.3 off and the worst 1.2; it binds localised holes less deeply than our study in r²SCAN, by up to 2 eV in the widest gaps."}, "notes": ["Charges from +1 to −1 were calculated, in a supercell of 54 atoms whose images lie 10.0 Å apart. There, at one mean-value k-point, away from Γ, VASP relaxed nine defect structures with PBEsol, and then, with r²SCAN, the best at each charge that the defect held. A relaxation stops, often at its first step in the second functional, once it is predicted to gain under 4 meV more in the first or 8 meV in the second, and that gain is counted. One that runs out of steps may have up to 50 meV left. The size correction (after Kumagai and Oba) uses a static permittivity of 5 to 28 by axis.", "Only the nearest neighbours are listed, so longer bonds may be left out.", "The remaining notes are on the crystal's structure and ground state.", "The gap in r²SCAN is typically 20 to 30% too narrow, by our tests."], "caution": "Some of these results are doubtful; see the notes after them.", "structure": {"cell": {"a": 8.207, "b": 10.389, "c": 4.496}, "sites": [["Te", "8a", 0, 0, 0], ["O", "16b", 0.1015, 0.1879, 0.9641]], "relaxed_in": "r²SCAN", "starting_structure": "a calculated one from the Alexandria database"}, "values": {"host_band_gap_eV": 4.4, "stable_charges": [1, -1], "further_charges_may_be_stable": true, "transition_levels": [{"charges": "+1/-1", "above_valence_band_eV": 1.25, "below_conduction_band_eV": 3.15}]}, "ground_state": {"method": "r²SCAN", "program": "our DFT code", "energy_above_hull_meV_per_atom": 15, "magnetic_order": "none"}, "notes_on_the_results": {"notes": ["VASP then ran HSE06 on four of the defect's structures and on the perfect cell, with the atoms held. Those are the states that were stable in r²SCAN or might become so, and the hybrid hasn't tested any other charge. The valence-band top is the perfect cell's highest level, moved by r²SCAN's step from its k-point to the true top, and the gap of 4.4 eV is HSE06's by our DFT code. These values leave out spin–orbit coupling, which narrows the ground state's gap by 0.04 eV.", "As the Fermi level rises through the gap, the defect's charge goes from +1 to −1. (+1/−1) lies 1.25 eV above the valence-band top and 3.15 eV below the conduction-band bottom. It takes more than one electron at once, but there the charge 0 lies 0.03 eV higher, so near that a negative U isn't shown.", "Counting from the valence-band top, the study from r²SCAN's energies, in the same gap, has (+1/0) unsettled at 0.90 eV; (0/−1) at 1.45 eV. That study's energy at a charge of 0 isn't plain r²SCAN's, whose self-interaction tends to spread a carrier. The trapped hole's energy is taken from its orbital, as calculated in the same structure without that carrier.", "At a charge of −1, it has 4 O at 1.98 to 2.22 Å, where Te had 4 O at 1.89 to 2.13 Å. At a charge of +1, it has 4 O at 1.87 to 1.94 Å, where Te had 4 O at 1.89 to 2.13 Å, and lies 0.3 Å off the site.", "With self-interaction taken out, the study in r²SCAN traps a hole 1.45 eV from the valence-band top, at a charge of 0. Methods can differ by half an eV or more on such a carrier, even on one structure.", "HSE06 often makes so wide a gap too narrow, by a few tenths of an eV or, in the widest, by over 2 eV, so levels may lie further from one edge or both than is given, and one just inside the true gap may be missed.", "The remaining notes are on the crystal's structure and ground state.", "The crystal lies 15 meV per atom above another structure of this formula, a measured one (COD 1520934) in space group P2_12_12_1.", "Another structure of this formula, a measured one (COD 1530871) in space group P4_32_12, lies 14 meV per atom below the crystal."]}, "run_times": {"this_property": ["Our DFT code, r²SCAN single point (6 atoms, 5×5×5 k-mesh): 5 s on 4 vCPUs (AMD EPYC).", "Our DFT code, HSE06 single point with band energies (6 atoms, 75 k-points, bands at 3 k-points): 23 s on 16 vCPUs (AMD EPYC).", "Our DFT code, r²SCAN single point with band energies (6 atoms, 7×7×7 k-mesh, bands at 4 k-points): 8 s on 4 vCPUs (AMD EPYC).", "Our DFT code, r²SCAN DFPT Γ-point phonons, permittivity and Born charges with their ground state (6 atoms, 5×5×5 k-mesh, further k-points of its own for the field's response): 11 s on 16 vCPUs (AMD EPYC).", "pydefect, finite-size charge corrections, 17 runs: 2 to 3 s each on 4 vCPUs, summing to 38 s.", "Its runs, timed or not, include those on the perfect crystal, and the semilocal search for the defect's structures."]}}